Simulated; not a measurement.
{"formula": "SnS2", "space_group": "P6_3mc", "property": "electronic permittivity and Born charges", "method": {"name": "HSE06 perturbation theory, with the ions held, on the structure from r²SCAN+rVV10", "program": "dft", "known_error": "In our tests of HSE06 on 19 crystals without moments, the electronic permittivity was typically 2% from the measured one, and at worst 35% too low."}, "notes": ["The indices and the reflectance, at normal incidence, hold well below the gap and above the vibrations, and the polarisability is by Clausius and Mossotti's relation. A single permittivity is a mean over directions, and the single index and the reflectance follow from the mean electronic permittivity. The principal indices are listed lowest first, and the birefringence is their spread.", "Tensors have x along a and y in the plane of a and b, and a Born tensor is that of the atom at its site's listed position, with a row for each direction of the field. An element's sites are numbered in the structure's order.", "The structure's stability wasn't tested in HSE06.", "The values leave out spin–orbit coupling.", "The remaining notes are on the crystal's structure and ground state.", "The gap in r²SCAN+rVV10 is typically 20 to 30% too narrow, by our tests."], "values": {"electronic_permittivity": 6.4, "refractive_index": 2.53, "principal_refractive_indices": [2.187, 2.684, 2.684], "birefringence": 0.497, "reflectance_below_the_gap": 0.188, "electronic_polarisability_Å3_per_formula_unit": 10.6, "electronic_permittivity_tensor": [[7.2, 0, 0], [0, 7.2, 0], [0, 0, 4.78]], "born_charges_e": [{"site": "Sn", "mean": 3.92, "tensor": [[4.99, 0, 0], [0, 4.99, 0], [0, 0, 1.79]]}, {"site": "S1", "mean": -1.96, "tensor": [[-2.48, 0, 0], [0, -2.48, 0], [0, 0, -0.91]]}, {"site": "S2", "mean": -1.96, "tensor": [[-2.5, 0, 0], [0, -2.5, 0], [0, 0, -0.89]]}]}, "measured": ["Measured on SnS2 (P-3m1): electronic permittivity 5.7 (along c, infrared reflectivity).", "Measured on SnS2 (P-3m1): electronic permittivity 7.6 (in the basal plane, infrared reflectivity).", "Measured on SnS2 (P-3m1): electronic permittivity 7.6 (in the basal plane).", "Measured on SnS2 (P-3m1): refractive index 2.85 (at 589 nm, middle principal value).", "Measured on SnS2 (P-3m1): refractive index 2.85 (in the basal plane).", "Measured on SnS2 (CdI2 type, P-3m1): size of the birefringence 0.69 (single crystal, at 690 nm)."], "structure": {"cell": {"a": 3.661, "c": 11.942}, "sites": [["Sn", "2b", "1/3", "2/3", 0], ["S", "2a", 0, 0, 0.1227], ["S", "2b", "1/3", "2/3", 0.3774]], "relaxed_in": "r²SCAN+rVV10", "starting_structure": "a calculated one from the Materials Project"}, "ground_state": {"method": "r²SCAN+rVV10", "program": "dft", "energy_above_hull_meV_per_atom": 0, "magnetic_order": "none"}, "run_times": {"this_property": ["HSE06 single point (6 atoms, 50 k-points): 13 s on 16 vCPUs (Intel Xeon).", "HSE06 DFPT permittivity and Born charges with their ground state (6 atoms, 50 k-points, 576-point k-mesh for the field's response in a reduced basis, 16-point k-mesh for the exact exchange in that response): 14 min on 32 vCPUs (AMD EPYC).", "Together these used 7.6 vCPU-hours."]}}